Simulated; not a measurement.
{"formula": "Y2PdPt3Si4", "space_group": "P-4m2", "property": "plasma frequency and Fermi velocity", "method": {"name": "r²SCAN", "program": "The DFT code and BoltzTraP2 26.3.1", "known_error": "In our tests on 28 metals, its plasma frequencies missed the measured ones by 13% in the median and were mostly too high, most of all in the magnets Fe and FeSn, at 1.7 and 2.6 times the measured."}, "notes": ["BoltzTraP2 interpolated the bands from 765 irreducible k-points. The sums over the Fermi surface are at 300 K, without spin–orbit coupling. The plasma frequency is Drude's, unscreened. All electrons are taken to have one mean free path λ, which isn't calculated. Correlations that make electrons heavier are left out."], "structure": {"cell": {"a": 4.168, "c": 9.862}, "sites": [["Y", "2g", 0, 0.5, 0.2526], ["Pd", "1a", 0, 0, 0], ["Pt", "1b", 0.5, 0.5, 0], ["Pt", "2g", 0, 0.5, 0.6244], ["Si", "1c", 0.5, 0.5, 0.5], ["Si", "1d", 0, 0, 0.5], ["Si", "2g", 0, 0.5, 0.8669]], "relaxed_in": "r²SCAN", "starting_structure": "a calculated one from the Alexandria database"}, "values": {"plasma_frequency_eV": 4.81, "rms_fermi_velocity_1e5_m_per_s": 5.87, "resistivity_times_mean_free_path_1e-16_ohm_m2": 13.2, "lowest_plasma_frequency_eV": 3.66, "highest_plasma_frequency_eV": 5.29, "resistivity_times_mean_free_path_along_best_axis_1e-16_ohm_m2": 11.0, "resistivity_times_mean_free_path_along_worst_axis_1e-16_ohm_m2": 21.8}, "ground_state": {"method": "r²SCAN", "program": "dft", "energy_above_hull_meV_per_atom": 0, "magnetic_order": "none"}, "notes_on_the_results": {"notes": ["The plasma frequency is 5.29 eV in the ab plane and 3.66 along c, with a root mean square of 4.81. On their own k-mesh, these sums have 0.44 states per eV and atom at the Fermi level.", "The resistivity times λ is 11.0 × 10⁻¹⁶ Ω m² in the ab plane and 21.8 along c, with a harmonic mean of 13.2."]}, "run_times": {"this_property": ["r²SCAN single point with band energies (10 atoms, 256 k-points, bands at 56 k-points): 24 s on 4 vCPUs (AMD EPYC).", "r²SCAN single point with band energies, 6 runs (10 atoms, 256 k-points): from 13 s (bands at 126 k-points) to 28 s (bands at 765 k-points) on 16 vCPUs (AMD EPYC), summing to 1.9 min.", "BoltzTraP2, band interpolation and Boltzmann transport, 4 runs (10 atoms, 6 bands): from 5 s (56 irreducible k-points) to 10 s (765 irreducible k-points) on 4 vCPUs (AMD EPYC), summing to 27 s.", "Together these used 34 vCPU-minutes."]}}